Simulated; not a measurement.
{"formula": "Ba2Zn4InGe3", "space_group": "P-4m2", "property": "relaxed structure and formation energy", "method": {"name": "r²SCAN", "program": "dft", "known_error": "On alloys and other crystals with few anions or none in our tests, it missed measured formation enthalpies by 0.05 eV per atom and volumes by 1.5% on average. Its competing phases and elements may have used any of our builds. Put on one zero, their energies agreed within 0.13 meV per atom in nine of ten, but about one magnetic run in fifty ended in another state."}, "notes": ["A learned potential took the relaxation's first steps, and DFT finished it. No distortion of lower symmetry was looked for, except any that an order of spins or orbitals brings, so the crystal may be unstable against one.", "The hull is built from a list of measured and predicted phases of these elements, in the same method. Most of those were relaxed by a learned potential and then loosely by DFT, which in a few left the potential's cell as it was.", "The states at the Fermi level are averaged over about 0.1 eV.", "A label such as Zn1 counts that element's sites, in the structure's order.", "Our list of phases has no other structure of this formula, so none was compared."], "values": {"formation_energy_eV_per_atom": -0.434, "energy_above_hull_meV_per_atom": 11, "cohesive_energy_eV_per_atom": 2.83, "band_gap_eV": 0.0, "states_at_fermi_level_per_eV_per_atom": 0.24, "unenhanced_sommerfeld_coefficient_mJ_per_K2_per_mol_of_atoms": 0.56, "density_g_per_cm3": 6.44, "volume_Å3_per_atom": 22.39, "magnetic_order": "none", "dimensions_of_bonding": 3, "is_polar": false, "nearest_neighbours_Å": {"Zn–Ge": 2.56, "Zn–In": 2.74, "Ba–Ge": 3.42}, "neighbours": {"Ba": "6 Ge (4 at 3.42 and 2 at 3.66 Å), 8 Zn (4 at 3.45 and 4 at 3.46 Å) and 2 In at 3.66 Å [1 more Ge at 3.98 Å]", "Zn1 and Zn2": "4 Ge at 2.65 Å, 4 Zn at 3.20 Å and 4 Ba at 3.45 Å", "Zn3": "3 Ge (1 at 2.56 and 2 at 2.74 Å), 2 In at 2.74 Å and 4 Ba at 3.46 Å", "In": "4 Zn at 2.74 Å, 4 Ge at 3.20 Å and 4 Ba at 3.66 Å [distorted cuboctahedron]", "Ge1": "4 Zn at 2.74 Å, 4 In at 3.20 Å and 4 Ba at 3.66 Å [distorted cuboctahedron]", "Ge2": "5 Zn (1 at 2.56 and 4 at 2.65 Å) and 4 Ba at 3.42 Å [1 more Ba at 3.98 Å]"}, "lowest_mixture_of_other_formulas": [{"formula": "BaZn2Ge2", "space_group": "I4/mmm", "share_of_atoms": 0.65, "formation_energy_eV_per_atom": -0.446, "structure_is_from": "the Materials Project"}, {"formula": "BaZnIn3", "space_group": "I4mm", "share_of_atoms": 0.167, "formation_energy_eV_per_atom": -0.479, "structure_is_from": "the Materials Project"}, {"formula": "BaZn13", "space_group": "Fm-3c", "share_of_atoms": 0.093, "formation_energy_eV_per_atom": -0.216, "structure_is_from": "the Materials Project"}, {"formula": "Ba3Zn2Ge4", "space_group": "C2/m", "share_of_atoms": 0.09, "formation_energy_eV_per_atom": -0.62, "structure_is_from": "Alexandria"}], "energy_above_that_mixture_meV_per_atom": 11}, "structure": {"cell": {"a": 4.519, "c": 10.968}, "sites": [["Ba", "2g", 0, 0.5, 0.2377], ["Zn", "1a", 0, 0, 0], ["Zn", "1b", 0.5, 0.5, 0], ["Zn", "2g", 0, 0.5, 0.6409], ["In", "1c", 0.5, 0.5, 0.5], ["Ge", "1d", 0, 0, 0.5], ["Ge", "2g", 0, 0.5, 0.8746]], "relaxed_in": "r²SCAN", "before_relaxation": {"source": "a calculated one from the Alexandria database", "space_group": "P-4m2", "cell": {"a": 4.571, "c": 11.052}, "sites": [["Ba", "2g", 0, 0.5, 0.2378], ["Zn", "1a", 0, 0, 0], ["Zn", "1b", 0.5, 0.5, 0], ["Zn", "2g", 0, 0.5, 0.6402], ["In", "1c", 0.5, 0.5, 0.5], ["Ge", "1d", 0, 0, 0.5], ["Ge", "2g", 0, 0.5, 0.8749]]}}, "notes_on_the_results": {"notes": ["The formation energy is relative to bcc Ba, hcp Zn, tetragonal In and diamond Ge.", "No lower state came from starting with parallel spins."]}, "run_times": {"relaxation_and_ground_state": ["The learned potential PET-MAD, first guess at the structure, which DFT may not use (10 atoms): 9 s on 4 vCPUs (Intel Xeon).", "r²SCAN single point, 5 runs (10 atoms): from 11 s (144 k-points, light settings) to 22 s (384 k-points) on 4 vCPUs (AMD EPYC), summing to 83 s.", "r²SCAN relaxation (10 atoms, 192 k-points, 5 steps): 6 s on 16 vCPUs (AMD EPYC).", "r²SCAN single point with band energies (10 atoms, 196 k-points, bands at 121 k-points): 15 s on 16 vCPUs (AMD EPYC).", "Together these used 12 vCPU-minutes."]}}